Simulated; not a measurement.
{"formula": "BiCu2VO6", "space_group": "P-1", "property": "orbital make-up of the electronic states", "method": {"name": "r²SCAN+U (U = 3 eV on Cu and 1 eV on V), with Löwdin's projections of the states", "program": "our DFT code", "known_error": "In our tests on eleven compounds of Cr to Ni, VASP's U, which acts on other orbitals than our DFT code's, gave the d states 1 to 9 points more of the valence edge, in one made the lowest empty state another band's, and moved the d states' centre up by up to 0.4 eV and the anion's p down by up to 0.6 in the five where those were compared, while another choice of orbitals often changes a share by 10 to 60% of itself."}, "notes": ["Our DFT code projects the states on free atoms' orbitals, made orthogonal by Löwdin's method, and our own script averages over energy, so counts and shares are approximate.", "A shell's centre is the mean energy of the middle 80% of its filled states, over all its element's atoms, and its marks are the means around their 10% and 90% points. Its count includes its share of the bonds, so a formally empty shell has one too.", "What a shell has below the lowest energy that is counted, as in the 2s bands of N, O and F, is left out, so its count can be short.", "Energies are from the valence-band top, and states are counted down to −12 eV, or −17 for Bi 6s. A shell may have gaps between its marks, so its centre is a mean and needn't be a level. Weight in a distant band can pull a mark far out, and the centre too.", "The U lowers the filled states of the shell that it acts on and raises the empty ones, so these figures depend on its size.", "The shares of the highest filled and the lowest empty state are means over any states that are degenerate with them. Those within 0.3 eV can differ, since a flatter band nearby can outweigh that state.", "The rest of the states lies in shells that aren't named, such as most elements' outer s, or in no orbital, as between the atoms. Most metals' empty p shells aren't projected on, so their neighbours' counts and shares take in part of that weight.", "These states are calculated without spin–orbit coupling, which would split Bi 6p.", "The remaining notes are on the crystal's structure and ground state.", "In our tests on ten oxides and oxychlorides of divalent Cu, the gap in r²SCAN with a U missed measured ones by 0.4 eV on average, and was from 1.0 too narrow to 0.4 too wide.", "r²SCAN+U can choose the wrong magnetic order, or give one to a crystal that really has none.", "Where Cu is beyond divalent, the gap and the moments can be false: r²SCAN with a U gave both to LaCuO₃, whose films are paramagnetic metals (Wang et al., arXiv:2504.07369, 2025)."], "caution": "The crystal's structure or ground state is in some doubt; see the notes after the results.", "structure": {"cell": {"a": 7.806, "b": 9.018, "c": 12.849, "alpha": 90.78, "beta": 107.67, "gamma": 115.41}, "sites": [["Bi", "2i", 0.0809, 0.0335, 0.1542], ["Bi", "2i", 0.0997, 0.7087, 0.4681], ["Bi", "2i", 0.1294, 0.4088, 0.8352], ["Cu", "2i", 0.232, 0.4651, 0.3606], ["Cu", "2i", 0.2381, 0.821, 0.0248], ["Cu", "2i", 0.2431, 0.1763, 0.7006], ["Cu", "2i", 0.3527, 0.8244, 0.2958], ["Cu", "2i", 0.3873, 0.5217, 0.6325], ["Cu", "2i", 0.4092, 0.1889, 0.9799], ["V", "2i", 0.2849, 0.8507, 0.7692], ["V", "2i", 0.3142, 0.154, 0.4621], ["V", "2i", 0.3257, 0.4908, 0.1242], ["O", "2i", 0.0366, 0.7891, 0.7321], ["O", "2i", 0.0821, 0.3552, 0.0738], ["O", "2i", 0.1324, 0.6236, 0.3118], ["O", "2i", 0.1547, 0.8153, 0.1558], ["O", "2i", 0.1655, 0.4902, 0.4935], ["O", "2i", 0.1765, 0.1482, 0.5421], ["O", "2i", 0.1797, 0.0103, 0.0016], ["O", "2i", 0.1821, 0.9861, 0.3565], ["O", "2i", 0.183, 0.3622, 0.6831], ["O", "2i", 0.1999, 0.1884, 0.8439], ["O", "2i", 0.3273, 0.7198, 0.7001], ["O", "2i", 0.3618, 0.6724, 0.0656], ["O", "2i", 0.3784, 0.8557, 0.9131], ["O", "2i", 0.3862, 0.3425, 0.4113], ["O", "2i", 0.3962, 0.0506, 0.732], ["O", "2i", 0.4088, 0.5389, 0.2698], ["O", "2i", 0.4634, 0.4091, 0.092], ["O", "2i", 0.4713, 0.8469, 0.4548]], "relaxed_in": "r²SCAN+U (U = 3 eV on Cu and 1 eV on V)", "starting_structure": "a calculated one from the Materials Project"}, "values": {"filled_shells": {"Bi 6s": {"electrons_per_atom": 1.8, "centre_eV": -8.4, "lower_mark_eV": -10.2, "upper_mark_eV": -1.7}, "Bi 6p": {"electrons_per_atom": 1.3, "centre_eV": -3.46, "lower_mark_eV": -5.6, "upper_mark_eV": -1.0}, "Cu 3d": {"electrons_per_atom": 9.2, "centre_eV": -3.32, "lower_mark_eV": -5.5, "upper_mark_eV": -1.3}, "V 3d": {"electrons_per_atom": 2.9, "centre_eV": -3.45, "lower_mark_eV": -5.2, "upper_mark_eV": -1.7}, "O 2p": {"electrons_per_atom": 5.0, "centre_eV": -2.81, "lower_mark_eV": -5.3, "upper_mark_eV": -0.8}}, "shares_within_0.3_eV_of_the_valence_band_top_percent": {"O 2p": 71, "Cu 3d": 19, "Bi 6s": 3, "Bi 6p": 2, "V 3d": 2, "the rest": 3}, "shares_within_0.3_eV_of_the_conduction_band_bottom_percent": {"Cu 3d": 61, "O 2p": 24, "V 3d": 8, "Bi 6p": 2, "the rest": 6}, "shares_of_the_highest_filled_state_percent": {"O 2p": 75, "Cu 3d": 20, "V 3d": 2, "the rest": 3}, "shares_of_the_lowest_empty_state_percent": {"Cu 3d": 63, "O 2p": 21, "V 3d": 7, "Bi 6p": 3, "the rest": 6}}, "ground_state": {"method": "r²SCAN+U", "program": "our DFT code", "energy_above_hull_meV_per_atom": 23, "magnetic_order": "ferrimagnetic"}, "notes_on_the_results": {"notes": ["The remaining notes are on the crystal's structure and ground state.", "The crystal's relaxation moved far from the starting structure.", "The crystal's relaxation began in space group C2/m with 60 atoms in the primitive cell, and didn't keep that symmetry.", "Its opposed Cu moments are equal, as in an antiferromagnet, and it counts as ferrimagnetic only because no symmetry relates their sites.", "The pattern of the opposed spins is in doubt, since the order that was lowest in rougher runs seems to lack a change of structure by which the ground state gained.", "The electrons with a U may settle in several states, and this is the lowest that a search found in this cell."]}, "run_times": {"this_property": ["Our DFT code, r²SCAN+U single point with density of states (60 atoms, 36 k-points, 315-point k-mesh for the density of states, spin-polarised): 42 min on 16 vCPUs (AMD EPYC)."]}}